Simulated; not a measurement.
{"formula": "Y6InGe2Te3", "space_group": "C2/m", "property": "Bader charges", "method": {"name": "r²SCAN+rVV10, with Bader's analysis of the density", "program": "our DFT code", "known_error": "In our tests on over 100 crystals, our DFT code's and VASP's mean charges of an element differed by 0.01 e in the median, and by about 0.3 e at most, in perchlorates, where our DFT code's match a calculation with all the electrons."}, "notes": ["Sites are numbered by element in the order of the structure's list, and are given only where an element's atoms differ by 0.05 e or more.", "A Bader charge is not an oxidation state: in a salt it's usually smaller, and in an alloy it also counts how the atoms share the space.", "Our own script averages the atoms' charges, and gives any maximum of the density on a bond between two like atoms of a non-metal or metalloid to those atoms.", "Electrons between the atoms, as in an electride, count as an atom's unless the density has a maximum there.", "The values leave out spin–orbit coupling."], "structure": {"cell": {"a": 18.875, "b": 4.219, "c": 8.749, "beta": 104.58}, "sites": [["Y", "4i", 0.1671, 0, 0.1059], ["Y", "4i", 0.1745, 0, 0.5658], ["Y", "4i", 0.4914, 0, 0.7461], ["In", "2a", 0, 0, 0], ["Ge", "4i", 0.3329, 0, 0.6657], ["Te", "2c", 0, 0, 0.5], ["Te", "4i", 0.3351, 0, 0.1685]], "relaxed_in": "r²SCAN+rVV10", "starting_structure": "a calculated one from the Alexandria database"}, "values": {"mean_charges_e": {"Y": 1.69, "In": -1.7, "Ge": -2.1, "Te": -1.41}, "charges_of_unlike_sites_e": {"Y1": 1.71, "Y2": 1.73, "Y3": 1.64}, "mean_basin_volumes_Å3": {"Y": 17.0, "In": 39.8, "Ge": 36.2, "Te": 40.9}}, "ground_state": {"method": "r²SCAN+rVV10", "program": "our DFT code", "energy_above_hull_meV_per_atom": 73, "magnetic_order": "none"}, "run_times": {"this_property": ["Our DFT code, r²SCAN+rVV10 single point with Bader charges (12 atoms, 288 k-points): 29 s on 16 vCPUs (Intel Xeon)."]}}